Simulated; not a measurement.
{"formula": "TlSbP2Se6", "space_group": "P2_1", "property": "point defect", "of": {"defect": "O on Se's site", "site": ["Se", "2a", 0.3394, 0.4115, 0.9924]}, "method": {"name": "r²SCAN+rVV10 supercell at one k-point, searched from several starting structures in PBEsol, corrected for its size, and set against HSE06's band edges", "program": "VASP 6.6.1, with our DFT code for the band edges and the permittivity, and pydefect 0.10.1 for the correction"}, "notes": ["An electron that might trap itself beside it wasn't sought. Only the nearest neighbours are listed, so longer bonds may be left out.", "The remaining notes are on the crystal's structure and ground state.", "The gap in r²SCAN+rVV10 is typically 20 to 30% too narrow, by our tests."], "caution": "Some of these results are doubtful; see the notes after them.", "values": {"stable_charges": null, "transition_levels": null, "formation_energy_with_fermi_level_at_valence_band_top_eV": null, "formation_energy_with_fermi_level_in_mid_gap_eV": null}, "structure": {"cell": {"a": 6.867, "b": 7.917, "c": 9.946, "beta": 90.57}, "sites": [["Tl", "2a", 0.1873, 0, 0.0028], ["Sb", "2a", 0.3176, 0.7172, 0.4847], ["P", "2a", 0.1943, 0.2945, 0.3213], ["P", "2a", 0.3017, 0.5068, 0.1902], ["Se", "2a", 0.0768, 0.7011, 0.7634], ["Se", "2a", 0.086, 0.7041, 0.2254], ["Se", "2a", 0.1533, 0.4147, 0.5238], ["Se", "2a", 0.3394, 0.4115, 0.9924], ["Se", "2a", 0.4214, 0.0967, 0.3208], ["Se", "2a", 0.4315, 0.0873, 0.6967]], "relaxed_in": "r²SCAN+rVV10", "starting_structure": "a calculated one from the Materials Project"}, "ground_state": {"method": "r²SCAN+rVV10", "program": "our DFT code", "energy_above_hull_meV_per_atom": 0, "magnetic_order": "none"}, "notes_on_the_results": {"notes": ["Charges from +2 to −2 were calculated, in a supercell of 60 atoms whose images lie 10.5 Å apart. There, at one mean-value k-point, away from Γ, VASP relaxed 20 defect structures with PBEsol, and then, with r²SCAN+rVV10, the best at each charge that the defect held. A relaxation stops, often at its first step in the second functional, once it is predicted to gain under 4 meV more in the first or 8 meV in the second, and that gain is counted. One that runs out of steps may have up to 50 meV left. The size correction (after Kumagai and Oba) uses a static permittivity of 14 to 27 by axis. Of three sites it is on the one that is lowest at a charge of 0, by 0.05 and 0.17 eV in PBEsol. Its other charges were started only there, and on another site its levels may differ. Of the six sites that Se has, only three were calculated.", "The band edges are HSE06's, by our DFT code, 2.1 eV apart. Aligned by the mean electrostatic potential, HSE06's valence-band top lies 0.19 eV below r²SCAN+rVV10's, and its conduction-band bottom 0.20 eV above r²SCAN+rVV10's, whose gap is 1.68 eV with the supercell's settings. These values leave out spin–orbit coupling, which narrows the ground state's gap by 0.08 eV. Unless it is said below, a deep level stays put while those edges move, so its depth changes by that edge's shift.", "The defect's levels aren't settled, since the search for a trapped hole found only one that has at most a quarter of its orbital on any one atom, and whose depth this method can't give.", "What follows is what came out all the same, and none of it is settled. As the Fermi level rises through the gap, the defect's charge goes from 0 to −2. (0/−2) lies 1.55 eV above the valence-band top and 0.52 eV below the conduction-band bottom. It takes more than one electron at once (negative U), and there the charge −1 lies 0.57 eV higher.", "At a charge of 0, it has 1 P at 1.50 Å, where Se had 1 P at 2.13 Å, and lies 0.6 Å off the site. At a charge of −2, it has 1 P at 1.53 Å, where Se had 1 P at 2.13 Å, and lies 1.1 Å off the site, and one P atom has moved 0.8 Å towards the defect's site.", "At a charge of +2 it can rearrange, but the best such structure that was found misses being stable by 0.38 eV where it comes nearest: it has 1 P at 1.49 Å, where Se had 1 P at 2.13 Å, and lies 0.9 Å off the site, and 2 Se atoms have moved 0.6 to 0.7 Å towards the defect's site.", "Formation energy, not settled: 0.56 eV with the Fermi level in mid-gap (0.56 eV at the valence-band top and −0.49 eV at the conduction-band bottom), under the conditions of growth that favour the defect most, with chemical potentials, counted from the elements at 0 K, of −3.05 eV for O and −0.21 eV for Se, in equilibrium with elemental P, solid Sb₂Se₃ from the Materials Project, solid Sb₂P₄O₁₃ (structure by analogy) and solid TlPO₃ from the Materials Project. Where the energy is below zero, the defect would form until it had moved the Fermi level.", "These further numbers aren't settled. At a charge of +1 the search for a trapped hole found one that is bound by 0.04 eV, but only 20% of it lies on its leading atom. The distortion that traps the hole costs 0.31 eV, so that its light would peak at 1.73 eV."], "on_the_method": {"known_error": "This sort of defect wasn't checked systematically, but donors' levels deeper than 0.1 eV were 0.4 eV from measured ones on average, and anion vacancies' 0.6 eV; formation energies were 0.5 eV off for Schottky and Frenkel pairs, nearly all in halides, and a like calculation of neutral oxygen vacancies was 0.8 eV off."}}, "run_times": {"this_property": ["Our DFT code, r²SCAN single point (20 atoms, 24 k-points): 30 s on 4 vCPUs (AMD EPYC).", "Our DFT code, r²SCAN single point (20 atoms, 72 k-points): 20 s on 16 vCPUs (AMD EPYC).", "Our DFT code, r²SCAN single point with band energies, 3 runs (20 atoms, 24 k-points): from 17 s (bands at 20 k-points) to 26 s (bands at 54 k-points) on 16 vCPUs (AMD EPYC), summing to 62 s.", "Our DFT code, r²SCAN single point with band energies (20 atoms, 36 k-points, bands at 4 k-points): 58 s on 4 vCPUs (Intel Xeon).", "Our DFT code, HSE06 single point with band energies (20 atoms, 24 k-points, bands at 4 k-points): 6.2 min on 32 vCPUs (Intel Xeon).", "Our DFT code, r²SCAN DFPT Γ-point phonons, permittivity and Born charges with their ground state (20 atoms, 36 k-points, further k-points of its own for the field's response): 3.2 min on 16 vCPUs (Intel Xeon).", "pydefect, finite-size charge corrections, 24 runs: 1 to 6 s each on 4 vCPUs, summing to 67 s.", "Its runs, timed or not, include those on the perfect crystal, and any on an element, but not those behind its hull of competing phases."]}}